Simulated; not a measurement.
{"formula": "Mn2Ge", "space_group": "P6_3/mmc", "property": "core-level shift in X-ray photoemission", "of": {"line": "Ge 3d", "reference": "germanium, in space group 227"}, "method": {"name": "r²SCAN without spin–orbit coupling, with a core electron lifted to the Fermi level on one atom in a supercell of 48 atoms, and the valence electrons relaxed (ΔSCF). Our own script subtracts the reference crystal's result", "program": "VASP 6.6.1, with our DFT code and pydefect 0.10.1 for a charged supercell's images", "known_error": "Our only tests on magnets were ten lines of Fe, Co, Ni, NiO, Co₃Sn₂S₂, CuBi₂O₄ and VN (to which r²SCAN gives moments), of which divalent Cu's lay 1.5 eV below the measured one, and the others from 0.7 below to 0.4 above, while in ionic oxides without moments most lines were about 1 eV too high."}, "notes": ["The reference is counted from its valence band's top, so the shift is higher than it would be from its Fermi level, by up to its gap. The reference's hole is corrected for its periodic images, and that is subtracted with it.", "A positive shift is a higher binding energy than the reference's. The initial-state part is from the level's depth in the ground state, and the screening part is positive where the hole is screened less well than in the reference. Satellites, vibrations and surfaces are left out.", "The level's depth is from the crystal's own cell, and the screening part from two runs of the supercell with the same settings, with the hole and without. There the hole's atom is a species of its own, and the others may have softer PAW files.", "The reference was calculated at its measured structure.", "The remaining notes are on the crystal's structure and ground state.", "A real form can lie above another if it is made at high pressure or temperature. DFT can also misrank two forms, as r²SCAN puts rutile above anatase, and hcp Co above bcc.", "A non-collinear magnetic order, of which none was calculated, may be lower.", "r²SCAN can give a metal moments that are too large, or that the real one lacks, and can choose the wrong order.", "r²SCAN's large moments on Mn made several metals' volumes over 5% too large in our tests."], "caution": "The crystal's structure or ground state is in some doubt; see the notes after the results.", "values": {"binding_energy_from_the_fermi_level_eV": 28.9, "binding_energy_shift_eV": -0.46, "initial_state_part_eV": -0.1, "screening_part_eV": -0.36, "counted_from": "the Fermi level", "reference_counted_from": "the valence band's top"}, "structure": {"cell": {"a": 4.326, "c": 5.338}, "sites": [["Mn", "2a", 0, 0, 0], ["Mn", "2c", "1/3", "2/3", 0.25], ["Ge", "2d", "1/3", "2/3", 0.75]], "relaxed_in": "r²SCAN", "starting_structure": "a calculated one from the Materials Project"}, "ground_state": {"method": "r²SCAN", "program": "our DFT code", "energy_above_hull_meV_per_atom": 29, "magnetic_order": "antiferromagnetic"}, "notes_on_the_results": {"notes": ["The spins were started in the crystal's antiferromagnetic order. The reference, germanium, is calculated with no moments allowed, so any shift includes what the moments themselves do.", "The remaining notes are on the crystal's structure and ground state.", "Another structure of this formula, one built by analogy with a form of Ni₂Ge, in space group Pnma, lies 15 meV per atom below the crystal.", "In its magnetic order, a distortion strains the crystal by up to 0.6% and shifts atoms by up to 0.03 Å, which is averaged out in the structure that is given."]}, "run_times": {"this_property": ["Our DFT code, r²SCAN DFPT permittivity and Born charges with their ground state (2 atoms, 9×9×9 k-mesh, further k-points of its own for the field's response): 6 s on 4 vCPUs (AMD EPYC).", "pydefect, image-charge correction: 3 s on 4 vCPUs (AMD EPYC).", "Its runs, timed or not, include those on its reference."]}}